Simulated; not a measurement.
{"formula": "SrNiBi2", "space_group": "P4/nmm", "property": "electric field gradients and quadrupole couplings", "method": {"name": "r²SCAN+rVV10", "program": "our DFT code", "known_error": "In our tests on 74 crystals, 83 quadrupole couplings of various elements lay typically 10% from the measured ones, and within 25% four times in five, though small ones can be far off."}, "notes": ["The gradients are for atoms at rest. Vzz is the tensor's principal value of largest size. A coupling is the size of eQVzz/h, for the isotope's tabulated quadrupole moment Q (Stone, IAEA, INDC(NDS)-0833, 2021, and for Bi arXiv:2503.19488). A site's number counts its element's sites in the structure's order. The gradients are calculated with harder PAW data than usual, which can change the gradients at elements other than Bi by about a tenth.", "Spin–orbit coupling is left out, which can move the gradients at and beside Bi. In our tests it moved some heavy elements' by next to nothing, and Bi's in Bi₂Se₃ by over half.", "The gradient at Ni is less sure than the known error says. In our repeats of gradients over 0.3 × 10²¹ V/m² that passed our other checks, our DFT code's and VASP's sizes differed by over a quarter at 17 of 48 sites of Ni and 12 of 44 of Ir, against 4% of all others."], "caution": "Some of these results are doubtful; see the notes after them.", "structure": {"origin_choice": 2, "cell": {"a": 4.572, "c": 10.392}, "sites": [["Sr", "2c", 0.25, 0.25, 0.2426], ["Ni", "2a", 0.75, 0.25, 0], ["Bi", "2b", 0.75, 0.25, 0.5], ["Bi", "2c", 0.25, 0.25, 0.8789]], "relaxed_in": "r²SCAN+rVV10", "starting_structure": "a calculated one from the Alexandria database"}, "values": {"sites": {"Sr": {"Vzz_1e21_V_per_m2": -1.86, "asymmetry": 0.0, "isotope": "87Sr", "quadrupole_coupling_size_MHz": 13.7, "highest_NQR_line_MHz": 2.29}, "Ni": {"Vzz_1e21_V_per_m2": 0.29, "asymmetry": 0.0, "isotope": "61Ni", "quadrupole_coupling_size_MHz": 1.12, "highest_NQR_line_MHz": 0.559}, "Bi1": {"Vzz_1e21_V_per_m2": -93.9, "asymmetry": 0.0, "Vzz_axis": "along c", "isotope": "209Bi", "quadrupole_coupling_size_MHz": 958, "highest_NQR_line_MHz": 160}, "Bi2": {"Vzz_1e21_V_per_m2": 16.2, "asymmetry": 0.0, "Vzz_axis": "along c", "isotope": "209Bi", "quadrupole_coupling_size_MHz": 166, "highest_NQR_line_MHz": 27.6}}}, "ground_state": {"method": "r²SCAN+rVV10", "program": "our DFT code", "energy_above_hull_meV_per_atom": 84, "magnetic_order": "none"}, "notes_on_the_results": {"notes": ["By Löwdin's projections, Bi1's p orbital along the axis of Vzz holds 1.42 electrons, and the two across it 0.96 each on average; Bi2's p orbital along the axis of Vzz holds 1.17 electrons, and the two across it 1.24 each on average. These counts move charge from anions to cations, so they compare only between sites with like neighbours, and to about 0.03 electron. In our tests such counts followed large changes of a gradient, but not always those of about 10%.", "At Sr and Ni, a coarser mesh of k-points may change the gradient by up to a quarter, or by 0.04 × 10²¹ V/m² where it is small."]}, "run_times": {"this_property": ["Our DFT code, r²SCAN+rVV10 single point with electric field gradients, 2 runs (8 atoms, 800 eV cutoff): 19 s (864 k-points) and 65 s (1,800 k-points) on 16 vCPUs.", "Our DFT code, r²SCAN+rVV10 single point (8 atoms, 384 k-points): 63 s on 4 vCPUs (Intel Xeon).", "Together these used 27 vCPU-minutes."]}}